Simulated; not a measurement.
{"property": "capture of carriers at a defect's level", "host": "Hf₀.₅Zr₀.₅O₂ in hafnia's polar orthorhombic form, with Hf and Zr in alternate (001) planes", "formula": "HfZrO4", "space_group": "Pc", "defect": "a vacancy of Hf next to an interstitial H", "symbol": "v_Hf–H_i", "level": "(-2/-3)", "series": ["Capture at the levels of v_Hf–H_i in Hf₀.₅Zr₀.₅O₂ in hafnia's polar orthorhombic form, with Hf and Zr in alternate (001) planes", "Capture at the (-2/-3) level of v_Hf in Hf₀.₅Zr₀.₅O₂ in hafnia's polar orthorhombic form, with Hf and Zr in alternate (001) planes, alone and with a neighbouring defect", "Capture at the (-2/-3) level of H_i in Hf₀.₅Zr₀.₅O₂ in hafnia's polar orthorhombic form, with Hf and Zr in alternate (001) planes, alone and with a neighbouring defect"], "method": "Every value is calculated by DFT, and not measured, in our plane-wave PAW DFT code. Each is under its method's name: the screened hybrid HSE06; DD-r²SCAN, which is r²SCAN with a share of 1/ε∞ = 0.205 of unscreened exact exchange; the middle-range hybrid HISS; or plain r²SCAN, whose gap is too narrow. The cell has 144 sites, on r²SCAN's lattice, with one mean-value k-point and smooth cutoffs centred on 510 eV (HSE06 and HISS) and 540 eV (DD-r²SCAN and r²SCAN). Each charge's start came from a search of many sites, shapes and spins in r²SCAN and HSE06, on an earlier build. HSE06 relaxed those starts. To find two states that a downhill path joins, one charge's structure is then given the other charge and relaxed. Each method relaxed both states at those spins, and followed each along the line through the minima, with closed shells kept unpolarised. Lower electronic states were searched for at both minima's structures, and not at the other points. The points take a looser SCF tolerance than the default, which moved a test's energy by under 0.2 meV. Where the carrier leaves its orbital on the defect, the difference of the two curves is extended as a straight line. Levels have Kumagai and Oba's correction (Phys. Rev. B 89, 195205), and count from that method's own band edges. The ions beyond the cell are added, as a second vibration that a point charge displaces, to the relaxation energies, Huang–Rhys factors, light, barriers and cross-sections. Cross-sections follow Alkauskas, Yan and Van de Walle (Phys. Rev. B 90, 075202), on each method's anharmonic curves. All take HSE06's electron–phonon coupling with the bands within 26 meV of the edge, uncorrected for the cell's charge, and a point charge's Sommerfeld factor at HSE06's harmonic mean mass. That analysis is by our own code. There is no spin–orbit coupling, dispersion term, vibrational entropy or narrowing of the gap by vibrations.", "lab_check": {"result": "This kind missed most of the marks that were set before it was compared with measurements. Only its levels passed. The figures are HSE06's, mostly for Si, Ge and GaN, and no gate oxide or silicon nitride was checked.", "levels": "Passed in HSE06 and DD-r²SCAN, and missed in the other two. 55 of 57 were found, and missed by 0.13 eV on average (10% of the gap), and by up to 0.67. DD-r²SCAN's missed by 0.13, HISS's by 0.18 and r²SCAN's by 0.28. Differences within a host missed by 0.14 eV, which is 90% of their mean size, though those over 0.2 eV had the right sign in 93% of pairs. The only three in oxides (Ga₂O₃ and ZnO) were all about 0.4 eV too shallow (34 to 71% of their depth). HSE06's gaps of GaN and AlN are 8% too narrow, and the other hybrids' 5 to 16% too wide. Oxides' gaps may be further off.", "relaxation_energies": "Missed. 20 were too large by 0.17 eV on average (53% of the measured mean), as an offset and not a factor, and the other hybrids' were larger still. In GaN about 0.07 eV of that comes from how the measured ones are defined. Changes within a host were good to 28%, and those over 0.1 eV had the right sign in 96% of pairs. Ten phonon energies were 37% too low, largely as they leave out the ions beyond the cell.", "light": "Missed. All 16 energies were too low, by 0.45 eV on average (17%; DD-r²SCAN's missed by 12% and HISS's by 11%) and by up to 1.3 in ZnO, though changes over 0.2 eV within a host all had the right sign. Ten widths in GaN were within 11% on average, but their order was unreliable.", "cross_sections": "Missed badly. 30 of 44 got a value. The 16 that release under three times their relaxation energy were off by a median factor of 10, and by up to 10⁵. The other 14 were off by a median factor of about 6,000, and by up to 10¹⁰ or more, nearly all too low, as were all 7 at attractive centres.", "barriers": "Missed. The cross-sections' own had a value for only 11, which missed by 0.02 eV on average, or as much as their size. Of the 16 classical barriers on the curves, 8 were under 0.1 eV, and the rest were 0.12 to 2.3 eV. So a high barrier or a small cross-section here doesn't show that the real capture is slow."}, "known_error": "A random sample, of 69 levels of 25 defects, was repeated in HSE06 in a cell about twice as large, at one k-point. In gaps over 2 eV the levels moved by 0.3% of the gap on average, the relaxation energies by 1.5% of their mean and the barriers by 5% of theirs. In narrower gaps those were 1.3%, 7% and 27%, the last mostly in a few cases. Cross-sections typically moved under twofold, but at worst by over 10⁵ (in Ge). By the later, fuller set of those repeats, about one in nine distances between the minima, and one in seven Huang–Rhys factors, moved by 10% or more. Searching 26 crossings in all coordinates changed their barriers by about 20% of their mean, and lowered 5 by over 0.1 eV. In a small cell, VASP's HSE06 repeated 172 sums of the two relaxation energies to 0.3% of their mean in the wider gaps, and to 0.5% in the narrower. In one more it ended in another electronic state, and was 55% higher. A barrier that rests on an extended curve is rough. Searching 61 defects again, with three times the random moves, found a lower state at 7 of their 183 stable charges (4%).", "definitions": "Q is the mass-weighted distance along the straight line from the higher charge's minimum (x = 0) to the lower's (x = 1). A charge's relaxation energy is its energy at the other's structure above its own minimum. Its phonon energy is from the cell's curvature along Q about that minimum, and its Huang–Rhys factor counts the phonons in its relaxation. A barrier on the curves is the least classical energy at which the two states meet, with the carrier at its band's edge. Tunnelling or a crossing off the line can make a real activation energy far lower, and a repulsive centre's field adds to it. Marcus's is (released − λ)²/4λ, for the mean relaxation energy λ, where the two are within twofold. A capture is inverted if it releases more than the final charge's relaxation energy. Light's energies are vertical ones, between the level and that band's edge. They're given where they lie in the gap and both charges keep the carrier on the defect, and don't show that it glows. A width is at half height, for a Gaussian. It takes one vibration along the line for all those in the cell, and so is narrower than they would give wherever soft and stiff ones both take part. A cross-section is for direct capture by many phonons alone, into one final structure, and is the coefficient over √(3kT/m), with the density-of-states mass. It leaves out capture through excited or hydrogen-like states, other vibrations, Auger capture and light, so a real one can be far larger. The carrier is taken to be in its band, though many oxides trap holes by themselves. A host's atom between the sites, with an empty site beside it, has sometimes just swung aside by about 1 Å, with its bonds whole. A small v is a vacancy.", "notes_with_values_in_HSE06_unless_they_name_another_method": ["In this host HSE06 traps a hole with no defect, about 0.35 eV from its band's edge. So a defect binds one only by as much as its level is deeper than that.", "Some of these results are doubtful; see the notes after them."], "band_gap_eV": {"HSE06": 5.62, "DD-r²SCAN": 6.33, "HISS": 6.49, "r²SCAN": 4.47}, "level_above_valence_band_eV": {"HSE06": 1.35, "DD-r²SCAN": 1.74, "HISS": 1.89, "r²SCAN": 0.65}, "distance_between_the_minima_u½Å": {"HSE06": 3.03, "DD-r²SCAN": 2.92, "HISS": 2.91, "r²SCAN": 2.78}, "longest_move_of_an_atom_Å": {"HSE06": 0.35, "DD-r²SCAN": 0.29, "HISS": 0.26, "r²SCAN": 0.32}, "part_of_each_relaxation_energy_from_ions_beyond_the_cell_eV": 0.29, "states": [{"charge": -2, "net_spin_μB": 1, "structure_in_HSE06": "One H lies between the sites, with 1 O at 0.96 Å. A 7-fold site of Hf is empty, 1.13 Å from the H. Of the host's other atoms, these have drawn together: O–Hf from 3.44 to 2.72 Å.", "relaxation_is_a_rough_one_from_an_extended_curve_in": "r²SCAN", "relaxation_energy_eV": {"HSE06": 1.14, "DD-r²SCAN": 1.25, "HISS": 1.48, "r²SCAN": 0.73}, "phonon_energy_meV": {"HSE06": 33, "DD-r²SCAN": 34, "HISS": 35, "r²SCAN": 29}, "Huang_Rhys_factor": {"HSE06": 30.0, "DD-r²SCAN": 32.0, "HISS": 37.0, "r²SCAN": 18.0}}, {"charge": -3, "net_spin_μB": 0, "structure_in_HSE06": "One H lies between the sites, with 1 O at 0.96 Å. A 7-fold site of Hf is empty, 1.12 Å from the H.", "relaxation_energy_eV": {"HSE06": 1.58, "DD-r²SCAN": 1.57, "HISS": 1.64, "r²SCAN": 1.34}, "phonon_energy_meV": {"HSE06": 33, "DD-r²SCAN": 36, "HISS": 37, "r²SCAN": 33}, "Huang_Rhys_factor": {"HSE06": 42.0, "DD-r²SCAN": 40.0, "HISS": 40.0, "r²SCAN": 35.0}}], "electron_capture": {"reaction": "v_Hf–H_i(-2) + e⁻ → v_Hf–H_i(-3)", "centre": "repulsive", "energy_released_eV": {"HSE06": 4.27, "DD-r²SCAN": 4.59, "HISS": 4.6, "r²SCAN": 3.81}, "Marcus's_barrier_eV": {"HSE06": 1.55, "DD-r²SCAN": 1.79, "HISS": 1.48, "r²SCAN": 1.87}, "emitted_light_eV": {"HSE06": 2.69, "DD-r²SCAN": 3.02, "HISS": 2.96, "r²SCAN": 2.48}, "its_width_at_0_K_eV": {"HSE06": 0.63, "DD-r²SCAN": 0.62, "HISS": 0.63, "r²SCAN": 0.6}, "absorbed_light_that_frees_the_carrier_eV": {"HSE06": 5.41, "DD-r²SCAN": 5.84, "HISS": 6.08}, "direct_multiphonon_cross_section_at_300_K_cm²": {"HSE06": "under 1e-24", "DD-r²SCAN": "under 1e-24", "HISS": "under 1e-24", "r²SCAN": "under 1e-24"}, "in_HSE06": {"coupling_eV_per_u½Å": 0.011, "coupling_taken_at": "v_Hf–H_i(-2)", "Sommerfeld_factor_at_300_K": 0.0004}}, "hole_capture": {"reaction": "v_Hf–H_i(-3) + h⁺ → v_Hf–H_i(-2)", "centre": "attractive", "energy_released_eV": {"HSE06": 1.35, "DD-r²SCAN": 1.74, "HISS": 1.89, "r²SCAN": 0.65}, "barrier_rests_on_an_extended_curve_in": "HSE06, DD-r²SCAN, HISS and r²SCAN", "barrier_on_the_curves_eV": {"HSE06": 0.0, "DD-r²SCAN": 0.03, "HISS": 0.04, "r²SCAN": 0.0}, "Marcus's_barrier_eV": {"HSE06": 0.0, "DD-r²SCAN": 0.02, "HISS": 0.02, "r²SCAN": 0.04}, "emitted_light_eV": {"HSE06": 0.21, "DD-r²SCAN": 0.49, "HISS": 0.41}, "absorbed_light_that_frees_the_carrier_eV": {"HSE06": 2.93, "DD-r²SCAN": 3.31, "HISS": 3.53, "r²SCAN": 1.99}, "doubts_on_the_cross_section": "A value over 1.7e-14 cm² passes what s-wave scattering allows at 300 K, so it only shows that the capture is very fast.", "direct_multiphonon_cross_section_at_300_K_cm²": {"HSE06": 8.7e-13, "DD-r²SCAN": 3.6e-13, "HISS": 3.1e-13, "r²SCAN": 9.4e-13}, "its_range_among_the_hybrids_in_decades": 0.4, "in_HSE06": {"coupling_eV_per_u½Å": 0.033, "coupling_taken_at": "v_Hf–H_i(-2)", "Sommerfeld_factor_at_300_K": 27.0, "coefficient_at_300_K_cm³_per_s": 6.4e-06, "cross_section_cm²": {"150 K": 1.9e-12, "450 K": 5.2e-13}, "its_activation_energy_near_300_K_eV": -0.03}}, "agreement_between_methods": {"the_level_lies": {"in the gap's lower half": "HSE06, DD-r²SCAN, HISS and r²SCAN"}, "the_lower_barrier_on_the_curves_is": {"the hole's": "HSE06, DD-r²SCAN, HISS and r²SCAN"}, "the_electron's_capture_is": {"inverted": "HSE06, DD-r²SCAN, HISS and r²SCAN"}, "the_hole's_capture_is": {"inverted": "HSE06, DD-r²SCAN and HISS", "not inverted": "r²SCAN"}, "range_of_λ_among_the_hybrids_as_percent_of_its_mean": 14}, "atoms_in_HSE06": {"orbital_that_takes_the_carrier": "By Löwdin's projections at x = 0.5 and one k-point, which can make like atoms differ, it has 55% on O7 (mostly p) and 24% on O9 (mostly p), and 6% on the half of the atoms that is furthest from the defect.", "bonds_and_near_distances_that_change_most_Å_from_-2_to_-3": ["O7–O9 2.22 → 2.65", "O7–Hf1 2.723 → 3.101", "O3–O7 3.617 → 3.310", "O1–O7 3.579 → 3.290", "O7–O5 4.642 → 4.430", "O7–Zr2 2.093 → 1.924", "O12–Zr2 2.141 → 2.272", "Zr1–O7 2.104 → 2.001", "Zr1–O8 2.224 → 2.326", "Zr1–O11 2.076 → 2.166"], "shortest_distances_between_a_vacancy's_neighbours_Å": ["O–O 2.70 → 2.71 (2.53 in the perfect crystal)", "O–O 2.71 → 2.72 (2.53 in the perfect crystal)", "O–O 2.72 → 2.74 (2.53 in the perfect crystal)", "O–O 2.75 → 2.76 (2.72 in the perfect crystal)", "O–O 2.77 → 2.78 (2.54 in the perfect crystal)", "O–O 2.86 → 2.87 (2.66 in the perfect crystal)"], "columns": "atom | place at x = 0, in Å from the defect's middle | move to x = 1, in Å | moments at x = 0 and 1, in μB | Bader charges likewise", "nearest_atoms": ["H1 | -0.29 0.43 -0.21 | 0.11 0.08 0.08 | 0.00 0.00 | 0.63 0.64", "O1 | -0.58 1.32 -0.47 | 0.00 0.01 0.00 | 0.00 0.00 | -1.33 -1.34", "O2 | -1.22 -1.46 1.53 | -0.02 -0.01 0.00 | 0.01 0.00 | -1.32 -1.32", "O3 | 2.08 0.68 -0.64 | 0.01 0.01 -0.01 | 0.00 0.00 | -1.31 -1.31", "O4 | 1.61 -1.86 1.57 | -0.01 -0.05 0.02 | 0.01 0.00 | -1.32 -1.33", "O5 | 1.52 -1.99 -1.15 | 0.00 0.01 0.00 | 0.00 0.00 | -1.34 -1.35", "O6 | -1.43 -1.56 -1.16 | 0.00 -0.01 -0.01 | 0.00 0.00 | -1.33 -1.33", "O7 | 0.77 0.45 2.73 | 0.05 0.12 -0.32 | 0.64 0.00 | -0.93 -1.29", "Zr1 | 2.63 -0.54 2.74 | -0.12 0.09 0.00 | 0.00 0.00 | 2.71 2.71", "Zr2 | -0.12 2.33 2.84 | 0.06 -0.11 -0.05 | 0.01 0.00 | 2.73 2.70", "O9 | 2.03 0.58 4.56 | 0.06 -0.06 0.17 | 0.28 0.00 | -1.22 -1.38", "O10 | 3.48 -3.82 2.05 | 0.00 -0.01 -0.01 | 0.00 0.00 | -1.37 -1.37", "Hf1 | 0.28 -0.43 5.26 | 0.02 0.01 0.04 | 0.00 0.00 | 2.78 2.77", "O11 | 3.97 -1.44 4.04 | -0.01 0.01 -0.02 | 0.00 0.00 | -1.39 -1.40", "O12 | -1.32 3.64 4.04 | 0.00 0.00 0.01 | 0.00 0.00 | -1.38 -1.40"]}, "curves_in_HSE06": {"columns": "x | Q in u½Å | the cell's energy in eV above its own minimum, of v_Hf–H_i(-2) | of v_Hf–H_i(-3). Brackets mark a point that the curve leaves out, as one charge's electrons are changing their state there or before it, and a dash one that wasn't obtained.", "points": ["-1.39 | -4.22 | 2.620 | (7.423)", "-1.04 | -3.16 | 1.416 | 5.468", "-0.70 | -2.12 | 0.612 | 3.778", "-0.35 | -1.08 | 0.153 | 2.396", "0.00 | 0.00 | 0.000 | 1.296", "0.25 | 0.76 | 0.071 | 0.723", "0.50 | 1.52 | 0.271 | 0.318", "0.75 | 2.27 | 0.568 | 0.078", "1.00 | 3.03 | (0.855) | 0.000", "1.33 | 4.04 | (1.064) | 0.133", "1.71 | 5.19 | – | 0.586", "2.12 | 6.41 | – | 1.384", "2.56 | 7.75 | – | 2.586"]}, "host_crystal": {"primitive_cell_Å": ["0.0000 5.0511 0.0000", "-0.0077 0.0000 5.0781", "5.2654 0.0000 -0.0080"], "supercell_matrix": [[-2, 1, -1], [1, -2, -1], [-1, -2, 1]], "nearest_image_Å": 12.5, "means_over_directions_in_r²SCAN": {"optical_permittivity": 4.88, "static_permittivity": 23.6, "mean_longitudinal_optical_phonon_meV": 83}, "masses_of_one_band_and_valley_in_HSE06": {"electron": {"density_of_states": 1.8, "harmonic_mean": 1.8}, "hole": {"density_of_states": 2.5, "harmonic_mean": 1.7}}}, "notes_on_the_results": {"notes_with_values_in_HSE06_unless_they_name_another_method": ["v_Hf–H_i(-2) is never the lowest charge (a negative U), by at least 0.32 eV: -1 and -3 are equal at 1.66 eV from the valence band's edge.", "In HSE06 and DD-r²SCAN the carrier changes its orbital on the defect between the minima. The curves keep to one orbital, so barriers beyond that change are less sure."]}, "run_times": ["HSE06 relaxation and search for lower electronic states in our DFT code, 3 runs (144 atoms): 31 to 47 s each on one H100.", "HSE06 in our DFT code: both charges' relaxations, the points of both curves, and the searches for lower electronic states (144 atoms): 221 s on one H100.", "HSE06 relaxation of the perfect supercell, and band edges in the primitive cell, in our DFT code (144 atoms): 24 s on one H200.", "HSE06 electron–phonon couplings with the band edges in our DFT code (144 atoms): 147 s on one H100.", "DD-r²SCAN in our DFT code: both charges' relaxations, the points of both curves, and the searches for lower electronic states (144 atoms): 261 s on one H100.", "DD-r²SCAN relaxation of the perfect supercell, and band edges in the primitive cell, in our DFT code (144 atoms): 24 s on one H200.", "HISS in our DFT code: both charges' relaxations, the points of both curves, and the searches for lower electronic states (144 atoms): 311 s on one H100.", "HISS relaxation of the perfect supercell, and band edges in the primitive cell, in our DFT code (144 atoms): 34 s on one H200.", "r²SCAN in our DFT code: both charges' relaxations, the points of both curves, and the searches for lower electronic states (144 atoms): 908 s on 32 vCPUs (Intel Xeon 6975P-C).", "r²SCAN relaxation of the perfect supercell, and band edges in the primitive cell, in our DFT code (144 atoms): 17 s on 32 vCPUs (AMD EPYC)."]}